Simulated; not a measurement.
{"formula": "CuIrO4", "space_group": "Cmmm", "property": "band gap", "method": {"name": "HSE06, without phonons or spin–orbit coupling", "program": "dft", "known_error": "In our tests HSE06 left no gap in two magnets that are measured to have one of about 1 eV or more."}, "notes": ["The calculation keeps the crystal's symmetry, so it could miss a gap that needs orbitals or charges to order, or atoms to pair.", "Spin–orbit coupling, which is left out, can open a gap in a partly filled 4d or 5d shell.", "An atomic sphere holds only a third to three quarters of a 4d or 5d ion's spin.", "The remaining notes are on the crystal's structure and ground state.", "r²SCAN binds monovalent Cu in oxides too weakly against divalent Cu and the metal, by about 0.1 eV for each Cu atom in our test against measurement. So it makes Cu₂O unstable against CuO and Cu, though the real one is stable.", "Without a U, r²SCAN can turn an insulating oxide or halide with moments into a metal.", "The magnetic orders were compared without spin–orbit coupling, which is strong on Ir, and can change which is lowest.", "r²SCAN can give a metal moments that are too large, or that the real one lacks, and can choose the wrong order."], "values": {"band_gap_eV": 0.0}, "structure": {"cell": {"a": 6.246, "b": 6.329, "c": 3.103}, "sites": [["Cu", "2a", 0, 0, 0], ["Ir", "2c", 0.5, 0, 0.5], ["O", "4h", 0.203, 0, 0.5], ["O", "4i", 0, 0.3064, 0]], "relaxed_in": "r²SCAN", "starting_structure": "a calculated one, made by putting other elements into a structure from the Materials Project or the Crystallography Open Database and relaxing it with the learned potential PET-OMat"}, "ground_state": {"method": "r²SCAN", "program": "dft", "energy_above_hull_meV_per_atom": 21, "band_gap_eV": 0.0, "band_gap_with_spin_orbit_eV": 0.0, "magnetic_order": "antiferromagnetic"}, "notes_on_the_results": {"notes": ["The remaining notes are on the crystal's structure and ground state.", "Another structure of this formula, one from Alexandria in space group I4_1md, lies 9 meV per atom below the crystal."]}, "run_times": {"this_property": ["HSE06 single point with band energies, 2 runs (12 atoms, 108 k-points, bands at 14 k-points, spin-polarised): 4.7 to 5.2 min each on 16 vCPUs (AMD EPYC).", "PBEsol+U single point, 4 runs (12 atoms, 45 k-points, spin-polarised): 4 to 9 s each on 4 vCPUs (AMD EPYC), summing to 28 s.", "PBEsol+U search for the lowest filling of the orbitals (12 atoms, 45 k-points, spin-polarised, light settings): 34 s on 4 vCPUs (AMD EPYC).", "Together these used 2.7 vCPU-hours."]}}